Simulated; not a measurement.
{"formula": "Rb2NaNiF6", "space_group": "I4/mmm", "property": "Raman spectrum", "method": {"name": "harmonic modes at Γ, from force constants by displacements in r²SCAN+U", "program": "The DFT code, with our own scripts for the modes and their symmetries", "known_error": "In our tests on 11 magnets with a gap, ten of them with a U, half of 62 measured Raman lines were met within 1.2%, and nine in ten within 3.8%; none of those crystals had an imaginary mode at Γ."}, "notes": ["Only a few kinds of bond are examined in naming a mode's motion, so it may also stretch others.", "Scattering by magnons is left out.", "A negative frequency is an imaginary one.", "Wavevectors q are in the reciprocal axes of the conventional cell.", "The remaining notes are on the crystal's structure and ground state.", "In our tests on five chlorides and bromides, the gap in r²SCAN with a U was up to 1.5 eV too narrow. We have tested no fluoride, whose gap may be several eV too narrow.", "r²SCAN+U can choose the wrong magnetic order, or give one to a crystal that really has none.", "With a U, an order of the d orbitals can distort a crystal far more than it really does."], "caution": "Some of these results are doubtful; see the notes after them.", "structure": {"cell": {"a": 5.941, "c": 8.189}, "sites": [["Rb", "4d", 0, 0.5, 0.25], ["Na", "2a", 0, 0, 0], ["Ni", "2b", 0, 0, 0.5], ["F", "4e", 0, 0, 0.2813], ["F", "8h", 0.2702, 0.2702, 0]], "relaxed_in": "r²SCAN+U (U = 2.4 eV on Ni)", "starting_structure": "a calculated one from the Materials Project"}, "values": {"lines_allowed_by_symmetry": 8, "strongest_line_cm-1": null, "strongest_line_percent_of_area": null, "strongest_line_efficiency_1e-9_per_cm_per_sr": null, "total_efficiency_1e-9_per_cm_per_sr": null, "lines": [{"frequency_cm-1": -43, "symmetry": "B2g", "kinetic_energy_and_motion": "F 100%; stretches Ni–F antisymmetrically"}, {"frequency_cm-1": 97, "symmetry": "Eg", "kinetic_energy_and_motion": "Rb 99%"}, {"frequency_cm-1": 99, "symmetry": "B1g", "kinetic_energy_and_motion": "Rb 100%"}, {"frequency_cm-1": 108, "symmetry": "Eg", "kinetic_energy_and_motion": "F 99%; turns NiF₆ groups"}, {"frequency_cm-1": 251, "symmetry": "B1g", "kinetic_energy_and_motion": "F 100%; bends NiF₆ groups"}, {"frequency_cm-1": 270, "symmetry": "Eg", "kinetic_energy_and_motion": "F 100%; bends NiF₆ groups"}, {"frequency_cm-1": 444, "symmetry": "A1g", "kinetic_energy_and_motion": "F 100%; stretches Ni–F"}, {"frequency_cm-1": 543, "symmetry": "A1g", "kinetic_energy_and_motion": "F 100%; stretches Ni–F"}], "optical_modes_by_where_symmetry_allows_them": {"Raman": "2A1g + 2B1g + B2g + 3Eg", "infrared": "4A2u + 5Eu", "neither Raman nor infrared": "A2g + B1u"}}, "ground_state": {"method": "r²SCAN+U", "program": "dft", "energy_above_hull_meV_per_atom": 0, "magnetic_order": "ferromagnetic", "kind_of_order_is_decided_in_this_method": false}, "notes_on_the_results": {"notes": ["The lines' areas aren't calculated. The DFT code gives a magnet's only in a GGA, and in PBEsol without a U this one has no gap, or almost none.", "An imaginary frequency means that in r²SCAN+U the crystal would distort along that vibration. Moving the atoms along the vibration at 43i cm⁻¹ would lower the space group to Fmmm.", "Its harmonic spectrum, by frozen waves, has a mode of 71i cm⁻¹ at the zone-boundary point q = (0, 0, 1), so the crystal may distort at 0 K, and all of this is for the undistorted structure.", "The remaining notes are on the crystal's structure and ground state.", "The crystal's relaxation began in space group Fm-3m with 10 atoms in the primitive cell, and didn't keep that symmetry.", "The magnetic order is undecided, since the lowest states are too close to rank with confidence.", "The gap depends on the order: in r²SCAN+U and on the same k-points, another state, with opposed spins and no net moment, has a gap that is 0.23 eV wider."]}, "run_times": {"this_property": ["r²SCAN+U finite-difference Γ-point phonons with their ground state (10 atoms, 144 k-points, spin-polarised): 63 s on 16 vCPUs (AMD EPYC).", "PBEsol single point (10 atoms, 75 k-points, spin-polarised): 7 s on 4 vCPUs (Intel Xeon).", "Together these used 17 vCPU-minutes."]}}